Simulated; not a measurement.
{"title": "Selective deposition: binding and first reactions of iPrOH [isopropanol] on methylated amorphous SiO₂ (a model of SiOCH), with 2.8 Si–CH₃ and 1.4 OH per nm²", "notation": "A star marks what is bound to the surface.", "series": [{"series": "Selective deposition: iPrOH [isopropanol] on each surface", "what_changes": "the surface"}, {"series": "Selective deposition: each inhibitor on methylated amorphous SiO₂ (a model of SiOCH), with 2.8 Si–CH₃ and 1.4 OH per nm²", "what_changes": "the inhibitor"}], "method": {"slab": "The slab was cut from a glass that the learned potential PET-MAD-S 1.6 quenched from the melt, and that r²SCAN+rVV10 relaxed to zero stress. Its lower part is held, and the cut bonds there are capped with H or OH. That potential chose which silanols to condense, and CH₃ then took the place of four of the six OH that were left. One OH lies in the open, and the other is sheltered, on a Si that also bears a CH₃. r²SCAN+rVV10 relaxed that, and found none of a learned potential's annealed forms lower. For this record DFT relaxed all but the 34 held atoms of the slab's 109 (Si₂₉C₄H₂₀O₅₆), in a periodic cell of 12.05 by 12.04 Å at 91° (1.45 nm²) that is 30 Å high.", "dft": "Plane-wave PAW DFT, with a cutoff of 540 eV (around which the plane waves fade out), the Γ point alone, Gaussian smearing of 0.01 eV and a dipole correction. Each gas is one molecule in a box, at the same cutoff. Structures were converged on r²SCAN+rVV10's own forces, to 0.03 eV/Å unless a doubt says otherwise, by our optimiser, in which a learned potential only chooses the next point. Each energy is then a single point with a search for lower electronic states, magnetic ones included. The values in HSE06-D3(BJ), optB88-vdW, rev-vdW-DF2 and ωB97M-V are such single points on r²SCAN+rVV10's structures, and not those methods' own minima or saddles.", "search_for_poses": "Poses of the whole molecule were proposed by the learned potential PET-MAD-S 1.6.0 and another learned potential, from 240 starts and by brief heating. DFT relaxed 6 of the lowest. The bound state is the lowest that stayed whole, of those and of the reactions' own starts, and a lower one may exist.", "search_for_reactions": "The sorts of reaction were chosen by rule, from the molecule's groups and the face's sites. Each was searched with the potential PET-MAD (PET-MAD-S 1.6, learned from r²SCAN without spin), with D3(BJ) added, from many docked starts at a few sites of each kind and from the lowest poses, by climbing from half-made bonds and by driving them. A second search with a learned potential proposed further paths. DFT followed the likeliest paths of the likeliest sorts, going by their tops and by how firmly their products are held. A product is its own path's, and a lower one may lie at another site. A saddle has a negative curvature in DFT, and was followed down on both sides. No barrier was searched for between the gas, the bound state and a path's own start. A lower path, or another reaction altogether, may exist.", "warnings": "The optimiser's points go through the program's interface for dynamics, which can warn of a trajectory's energy whenever the search jumps to an unrelated structure. A real change of electronic state at a given structure shows against its single point, and is then listed as a doubt.", "states": "All of these are r²SCAN+rVV10's, unless a key names another method. An atom's number is its place in the cell, and a bonded neighbour is any atom within about 1.3 times the sum of the covalent radii, which at a saddle can be a mere contact. Energies count from the surface before the step, with any arriving gas far away. An imaginary wavenumber is from DFT's curvature along a direction that the optimiser's model gave, so its size is a lower limit. A slab's gap and edges are those of the whole thin slab at its k-points, surface states and underside included, so they aren't the material's own. Where a molecule has no bound empty level, its LUMO is a state of its box. The dipole is the whole cell's, and is positive where its positive end is on top. Lists of vibrations hold the other atoms still, and so can give a smaller imaginary one. Positions are those of the molecule and the atoms that hold it, with the vacuum along +z."}, "known_errors": ["This method's transition states missed our check against measurements: r²SCAN+rVV10 put 18 of 19, mostly of small molecules on silicon and metals, lower against the gas than experiments do, and was off by 0.38 eV on average (76% of their mean size, or 3.7 decades in a rate at 250 °C), and rev-vdW-DF2 by 0.30 eV (59%). A second check judged r²SCAN+rVV10's mean errors by pass marks that we fixed beforehand. Its measurements are mostly of small molecules, and its desorptions mostly of weakly bound ones, near 200 K. The 55 free-energy barriers to desorption from metals were 22% off, mostly too high, which passes, but is no better than guessing one value for all (rev-vdW-DF2 was 30% off, mostly too low, and misses). Without Au and Ag r²SCAN+rVV10's error is 32%, which would miss. The 31 on bare oxides and graphite were 18% off, which passes (rev-vdW-DF2 was 29% off, and misses). The 20 prefactors of desorption were 1.5 decades off, mostly too high, which only just passes, but is no better than guessing one value for all. The 16 free-energy barriers to a first reaction on metals were 26% off, mostly too low, which misses (rev-vdW-DF2 was 26% off, mostly too low, and misses). The 14 free-energy barriers to a layer's decomposition on metals were 51% off, mostly too high, which misses, and is no better than guessing one value for all (rev-vdW-DF2 was 50% off, and misses). The worst was four times too high, in a perfect layer that left its fragments no free site, and 3 more layers gave no value. The 10 chances that a precursor reacts at a collision were 4.2 decades off, too high in 8, which misses, and is no better than guessing one value for all (rev-vdW-DF2 was 4.0 decades off, too high in 8, and misses). About half of those references are our estimates from the dose that saturates a face, whereas the calculation is for its best site. The 12 chances that H₂ or CH₄ reacts at a collision with a metal were 1.6 decades off, too high in 12, which passes (rev-vdW-DF2 was 1.0 decades off, too high in 10, and passes). The 43 full layers' densities were 27% off, which misses. On metals the outcome was right for 42 of 43 molecules that react on heating, and 18 of 27 that leave whole, which misses. Another 5 of its slowest cases hadn't ended. No rate was checked for a precursor of Mo, Ru or Hf, on a native oxide, or for any precursor on a layer.", "In r²SCAN+rVV10, 39 bound states moved by 0.02 eV on average (1% of the binding), and by 0.2 eV at most. The tops of 34 fastest reactions moved by 0.11 eV (11% of the barrier): four were lower by 0.1 to 0.5 eV, and three were higher, the worst by 0.8 and 1.2 eV. Once a slower reaction's top fell by 0.5 eV, which made it the fastest. Both searches share their potentials and their rules for sites, so they can miss the same path.", "Outside the rates, energies are electronic ones, extrapolated to no smearing, with no zero-point, thermal or entropy terms and no spin–orbit coupling. They hold for this slab and coverage, and the slab's size wasn't varied for this case.", "The face is one ideal slab, without steps, defects or impurities other than any that its description names, and it carries one such molecule in each cell.", "These are calculated steps on ideal slabs, and no forecast of whether or where a film grows, even where the methods agree. A rule that we built on such steps called 22 of 50 published cases of selective deposition rightly (44%), where always saying “no selectivity” gets 25.", "The SiOCH slab may not be in its lowest form. "], "doubts": ["This is one patch of 1.5 nm² of one glass, whose sites differ from each other and from other patches'. It has strained small rings, and hollows about 5 Å deep. Its methyls are all on top, where a real low-k film also has them inside, and often pores."], "binding": {"value": {"quantity": "adsorption energy, which is negative where it binds. With its sign turned it's the barrier to desorption, if none lies in the way of adsorption", "eV": {"r²SCAN+rVV10": -0.84, "HSE06-D3(BJ)": -0.85, "optB88-vdW": -0.96, "rev-vdW-DF2": -0.79, "ωB97M-V": -0.85}, "agreement": "The slab's 5 methods with dispersion agree on the sign, and span 0.17 eV, or 20% of r²SCAN+rVV10's value."}, "relaxed_poses_above_the_lowest_in_r²SCAN+rVV10_eV": "0.00, 0.00, 0.03, 0.05, 0.06, 0.31. These are the relaxations' own energies, before any search for a lower magnetic state.", "held_by": "1 hydrogen bond between its O and the face's H and 1 hydrogen bond between its H and the face's O", "shortest_distances_Å": {"its O to the face's H": 1.7, "its H to the face's O": 2.22}, "states": {"the surface alone": {"bonded_neighbours_Å": {"O73": "Si75 1.61, Si67 1.63", "H107": "O106 0.96"}, "bader_charges_e": {"O73": -1.67, "H107": 0.61}, "gap_eV": {"r²SCAN+rVV10": 6.29, "HSE06-D3(BJ)": 7.33}, "band_edges_from_the_vacuum_eV": {"r²SCAN+rVV10": {"highest_filled": -7.73, "lowest_empty": -1.43}, "HSE06-D3(BJ)": {"highest_filled": -8.57, "lowest_empty": -1.24}}, "dipole_e_Å": -0.13}, "the free molecule": {"bonded_neighbours_Å": {"O113": "H121 0.96, C111 1.43", "H121": "O113 0.96"}, "bader_charges_e": {"O113": -1.11, "H121": 0.55}, "homo_lumo_gap_eV": {"r²SCAN+rVV10": 6.31, "HSE06-D3(BJ)": 6.9}}, "the bound molecule": {"bonded_neighbours_Å": {"O73": "Si75 1.62, Si67 1.64", "H107": "O106 0.98", "O113": "H121 0.96, C111 1.45", "H121": "O113 0.96"}, "bader_charges_e": {"O73": -1.67, "H107": 0.66, "O113": -1.16, "H121": 0.59, "sum over the atoms from the gas": 0.03}, "gap_eV": {"r²SCAN+rVV10": 5.64, "HSE06-D3(BJ)": 6.7}, "dipole_e_Å": -0.09}}, "vibrations": {"method": "r²SCAN+rVV10, harmonic, with imaginary wavenumbers written as negative", "moving_atoms": "C3H9O", "zero_point_energy_less_the_reactants_eV": 0.06, "wavenumbers_per_cm": [3755, 3291, 3106, 3104, 3098, 3095, 3028, 3021, 3016, 1496, 1488, 1478, 1472, 1417, 1400, 1382, 1368, 1290, 1186, 1139, 1108, 1004, 953, 946, 931, 825, 770, 487, 438, 413, 366, 276, 233, 165, 86, 72, 64, 57, 34]}, "positions_Å": "Si67 15.60 -1.77 13.94; O73 14.50 -2.53 14.89; Si75 13.36 -3.55 14.34; O106 11.08 0.88 15.92; H107 12.02 0.60 15.99; C110 15.50 0.89 17.43; C111 14.75 1.13 16.14; C112 14.11 2.50 16.07; O113 13.67 0.18 15.99; H114 14.84 1.00 18.29; H115 15.93 -0.12 17.44; H116 16.33 1.59 17.52; H117 15.44 1.01 15.29; H118 13.56 2.62 15.14; H119 13.42 2.64 16.90; H120 14.88 3.28 16.12; H121 14.02 -0.72 16.08"}, "reactions": [{"sort": "condensation of its O–H with the face's O–H group", "equation": "OH* + iPrOH → OiPr* + H₂O", "reacting_bonds": {"where_the_path's_search_began": "in place of an OH bonded to one Si", "bonds_to_form": ["H121–O106", "Si71–O113"], "bonds_to_break": ["O113–H121", "Si71–O106"]}, "outcome": "Two saddles were found on the path.", "values": [{"quantity": "barrier, from the bound molecule to the highest saddle", "eV": {"r²SCAN+rVV10": 1.34, "HSE06-D3(BJ)": 1.42, "optB88-vdW": 1.35, "rev-vdW-DF2": 1.33, "ωB97M-V": 1.4}, "agreement": "The slab's 5 methods with dispersion span 0.09 eV, or 7% of r²SCAN+rVV10's value."}, {"quantity": "energy of the highest saddle, from the reactants apart", "eV": {"r²SCAN+rVV10": 0.49, "HSE06-D3(BJ)": 0.58, "optB88-vdW": 0.39, "rev-vdW-DF2": 0.54, "ωB97M-V": 0.55}, "agreement": "The slab's 5 methods with dispersion agree on the sign, and span 0.19 eV, or 39% of r²SCAN+rVV10's value."}, {"quantity": "reaction energy with all the products on the surface, from the reactants apart", "eV": {"r²SCAN+rVV10": -0.57, "HSE06-D3(BJ)": -0.57, "optB88-vdW": -0.69, "rev-vdW-DF2": -0.51, "ωB97M-V": -0.6}, "agreement": "The slab's 5 methods with dispersion agree on the sign, and span 0.18 eV, or 32% of r²SCAN+rVV10's value."}, {"quantity": "reaction energy with the by-product in the gas, from the reactants apart", "eV": {"r²SCAN+rVV10": -0.27, "HSE06-D3(BJ)": -0.32, "optB88-vdW": -0.39, "rev-vdW-DF2": -0.27, "ωB97M-V": -0.33}, "agreement": "The slab's 5 methods with dispersion agree on the sign, and span 0.12 eV, or 44% of r²SCAN+rVV10's value."}, {"quantity": "desorption energy of the by-product, which includes the surface's relaxation afterwards, with no barrier searched for", "eV": {"r²SCAN+rVV10": 0.29, "HSE06-D3(BJ)": 0.25, "optB88-vdW": 0.3, "rev-vdW-DF2": 0.24, "ωB97M-V": 0.27}, "agreement": "The slab's 5 methods with dispersion agree on the sign, and span 0.06 eV, or 21% of r²SCAN+rVV10's value."}], "notes": ["Where two minima follow each other on the path, the saddle between them wasn't located. They can differ in conformation or in bonding."], "states": [{"state": "the path's start", "is": "a minimum", "energy_eV": -0.48, "lengths_Å": {"H121–O106": 1.95, "Si71–O113": 3.72, "O113–H121": 0.97, "Si71–O106": 1.63}, "bonded_neighbours_Å": {"Si71": "O78 1.61, O65 1.62, O66 1.63, O106 1.63", "O106": "H107 0.96, Si71 1.63", "O113": "H121 0.97, C111 1.43", "H121": "O113 0.97"}, "bader_charges_e": {"Si71": 3.35, "O106": -1.43, "O113": -1.16, "H121": 0.59, "sum over the atoms from the gas": -0.01}, "gap_eV": {"r²SCAN+rVV10": 4.9, "HSE06-D3(BJ)": 5.93}, "dipole_e_Å": 0.07}, {"state": "saddle 1", "is": "a saddle", "energy_eV": 0.46, "lengths_Å": {"H121–O106": 1.86, "Si71–O113": 1.95, "O113–H121": 0.97, "Si71–O106": 1.7}, "angles_deg": {"O113–H121–O106": 99, "Si71–O106–H121": 83, "H121–O113–Si71": 103, "O106–Si71–O113": 75}, "imaginary_wavenumber_per_cm": 63, "bonded_neighbours_Å": {"Si71": "O66 1.66, O78 1.67, O65 1.69, O106 1.70, O113 1.95", "O106": "H107 0.96, Si71 1.70", "O113": "H121 0.97, C111 1.46, Si71 1.95", "H121": "O113 0.97"}, "bader_charges_e": {"Si71": 3.35, "O106": -1.41, "O113": -1.25, "H121": 0.63}, "gap_eV": {"r²SCAN+rVV10": 5.95, "HSE06-D3(BJ)": 6.96}, "dipole_e_Å": 0.24}, {"state": "intermediate 1", "is": "a minimum", "energy_eV": 0.35, "lengths_Å": {"H121–O106": 1.83, "Si71–O113": 1.91, "O113–H121": 0.98, "Si71–O106": 1.72}}, {"state": "intermediate 2", "is": "a minimum", "energy_eV": 0.34, "lengths_Å": {"H121–O106": 1.92, "Si71–O113": 1.9, "O113–H121": 0.98, "Si71–O106": 1.72}}, {"state": "saddle 2", "is": "a saddle", "energy_eV": 0.49, "lengths_Å": {"H121–O106": 1.31, "Si71–O113": 1.79, "O113–H121": 1.13, "Si71–O106": 1.87}, "angles_deg": {"O113–H121–O106": 130, "Si71–O106–H121": 74, "H121–O113–Si71": 81, "O106–Si71–O113": 75}, "imaginary_wavenumber_per_cm": 775, "bonded_neighbours_Å": {"Si71": "O78 1.63, O66 1.68, O65 1.68, O113 1.79, O106 1.87", "O106": "H107 0.96, Si71 1.87", "O113": "H121 1.13, C111 1.47, Si71 1.79", "H121": "O113 1.13"}, "bader_charges_e": {"Si71": 3.35, "O106": -1.33, "O113": -1.31, "H121": 0.63}, "gap_eV": {"r²SCAN+rVV10": 5.99, "HSE06-D3(BJ)": 7.05}, "dipole_e_Å": 0.11}, {"state": "the path's end", "is": "a minimum", "energy_eV": -0.57, "lengths_Å": {"H121–O106": 0.96, "Si71–O113": 1.62, "O113–H121": 2.28, "Si71–O106": 3.74}, "bonded_neighbours_Å": {"Si71": "O78 1.61, O113 1.62, O65 1.62, O66 1.65", "O106": "H121 0.96, H107 0.96", "O113": "C111 1.45, Si71 1.62", "H121": "O106 0.96"}, "bader_charges_e": {"Si71": 3.35, "O106": -1.17, "O113": -1.41, "H121": 0.57}, "gap_eV": {"r²SCAN+rVV10": 5.46, "HSE06-D3(BJ)": 6.67}, "dipole_e_Å": -0.34}, {"state": "the surface after the step", "is": "a minimum", "lengths_Å": {"Si71–O113": 1.61}, "bonded_neighbours_Å": {"Si71": "O78 1.61, O113 1.61, O65 1.62, O66 1.65", "O113": "C111 1.44, Si71 1.61"}, "bader_charges_e": {"Si71": 3.35, "O113": -1.42}, "gap_eV": {"r²SCAN+rVV10": 5.9, "HSE06-D3(BJ)": 6.93}, "band_edges_from_the_vacuum_eV": {"r²SCAN+rVV10": {"highest_filled": -7.24, "lowest_empty": -1.34}, "HSE06-D3(BJ)": {"highest_filled": -8.07, "lowest_empty": -1.14}}, "dipole_e_Å": -0.09}, {"state": "the leaving gas", "is": "a molecule of H₂O", "lengths_Å": {"H121–O106": 0.96}, "bonded_neighbours_Å": {"O106": "H107 0.96, H121 0.96", "H121": "O106 0.96"}, "bader_charges_e": {"O106": -1.13, "H121": 0.57}, "homo_lumo_gap_eV": {"r²SCAN+rVV10": 7.22, "HSE06-D3(BJ)": 7.97}}], "vibrations_at_its_top": {"method": "r²SCAN+rVV10, harmonic, with imaginary wavenumbers written as negative", "moving_atoms": "C3H9O2Si", "zero_point_energy_less_the_reactants_eV": -0.01, "wavenumbers_per_cm": [3821, 3131, 3118, 3110, 3104, 3087, 3032, 3023, 2058, 1500, 1489, 1473, 1471, 1409, 1397, 1384, 1358, 1330, 1202, 1159, 1127, 960, 944, 932, 892, 880, 747, 664, 652, 640, 548, 478, 414, 389, 335, 325, 282, 262, 245, 148, 139, 101, 80, 60, -764]}, "positions_Å": {"saddle 2": "O65 10.76 1.62 13.47; O66 10.68 -0.87 13.91; Si71 10.25 0.56 14.67; O78 8.77 1.22 14.82; O106 9.97 -0.40 16.25; H107 10.17 -1.33 16.13; C110 13.56 0.23 16.66; C111 12.94 1.07 15.56; C112 13.50 2.46 15.49; O113 11.49 1.15 15.82; H114 13.40 0.70 17.63; H115 13.15 -0.78 16.67; H116 14.64 0.14 16.49; H117 13.05 0.57 14.60; H118 12.95 3.06 14.76; H119 13.44 2.95 16.46; H120 14.55 2.42 15.17; H121 11.04 0.34 16.46", "the surface after the step": "O65 10.77 1.81 13.42; O66 10.58 -0.80 13.86; Si71 10.32 0.69 14.51; O78 8.78 1.03 14.85; C110 12.66 -0.42 17.27; C111 12.54 0.38 15.99; C112 13.46 1.58 15.96; O113 11.18 0.82 15.86; H114 12.41 0.21 18.12; H115 11.98 -1.28 17.25; H116 13.67 -0.80 17.39; H117 12.79 -0.28 15.14; H118 13.34 2.15 15.03; H119 13.24 2.24 16.80; H120 14.51 1.27 16.03"}}, {"sort": "scission of its O–H bond", "equation": "iPrOH → OiPr* + H*, by O–H scission, opening one of the face's Si–O bonds", "reacting_bonds": {"where_the_path's_search_began": "with the molecule's H brought to an O atom bonded to two Si, and its O to a Si atom bonded to four O, across the bond between those", "bonds_to_form": ["H121–O65", "O113–Si71"], "bonds_to_break": ["O113–H121", "O65–Si71"]}, "outcome": "One saddle was found on the path.", "values": [{"quantity": "barrier, from the bound molecule to the highest saddle", "eV": {"r²SCAN+rVV10": 1.47, "HSE06-D3(BJ)": 1.53, "optB88-vdW": 1.48, "rev-vdW-DF2": 1.42, "ωB97M-V": 1.54}, "agreement": "The slab's 5 methods with dispersion span 0.12 eV, or 8% of r²SCAN+rVV10's value."}, {"quantity": "energy of the highest saddle, from the reactants apart", "eV": {"r²SCAN+rVV10": 0.63, "HSE06-D3(BJ)": 0.68, "optB88-vdW": 0.52, "rev-vdW-DF2": 0.63, "ωB97M-V": 0.68}, "agreement": "The slab's 5 methods with dispersion agree on the sign, and span 0.16 eV, or 25% of r²SCAN+rVV10's value."}, {"quantity": "reaction energy with all the products on the surface, from the reactants apart", "eV": {"r²SCAN+rVV10": -0.15, "HSE06-D3(BJ)": -0.14, "optB88-vdW": -0.27, "rev-vdW-DF2": -0.1, "ωB97M-V": -0.16}, "agreement": "The slab's 5 methods with dispersion agree on the sign, and span 0.17 eV, or 113% of r²SCAN+rVV10's value."}], "states": [{"state": "the saddle", "is": "a saddle", "energy_eV": 0.63, "lengths_Å": {"H121–O65": 1.26, "O113–Si71": 1.75, "O113–H121": 1.15, "O65–Si71": 2.01}, "angles_deg": {"O113–H121–O65": 129, "Si71–O65–H121": 73, "H121–O113–Si71": 87, "O65–Si71–O113": 70}, "imaginary_wavenumber_per_cm": 850, "bonded_neighbours_Å": {"O65": "H121 1.26, Si47 1.60, Si71 2.01", "Si71": "O78 1.62, O66 1.66, O106 1.66, O113 1.75, O65 2.01", "O113": "H121 1.15, C111 1.47, Si71 1.75", "H121": "O113 1.15, O65 1.26"}, "bader_charges_e": {"O65": -1.58, "Si71": 3.35, "O113": -1.35, "H121": 0.65, "sum over the atoms from the gas": -0.06}, "gap_eV": {"r²SCAN+rVV10": 5.91, "HSE06-D3(BJ)": 7.0}, "dipole_e_Å": 0.07}, {"state": "the path's end", "is": "a minimum", "energy_eV": -0.15, "lengths_Å": {"H121–O65": 0.98, "O113–Si71": 1.64, "O113–H121": 1.71, "O65–Si71": 3.11}, "bonded_neighbours_Å": {"O65": "H121 0.98, Si47 1.61", "Si71": "O78 1.61, O106 1.62, O66 1.63, O113 1.64", "O113": "C111 1.46, Si71 1.64", "H121": "O65 0.98"}, "bader_charges_e": {"O65": -1.5, "Si71": 3.35, "O113": -1.42, "H121": 0.66, "sum over the atoms from the gas": -0.14}, "gap_eV": {"r²SCAN+rVV10": 6.22, "HSE06-D3(BJ)": 7.23}, "dipole_e_Å": 0.09}]}], "rates": {"about": "Rates are by transition-state theory, from each named method's energies on r²SCAN+rVV10's structures, with a value for each temperature. The spread is the range of the methods' logarithms. rev-vdW-DF2 and optB88-vdW are close kin, so their agreement shows little. Gases are ideal, with their translation, rigid rotation, symmetry number and spin. Calculated vibrations are r²SCAN+rVV10's harmonic ones, of the whole molecule and of the surface's light atoms that it engages. A small imaginary one counts as real, and any under 50 cm⁻¹ is raised to that. Estimated vibrations come from a rule of ours, which turns a gas's rigid motions into soft vibrations and is fitted to calculated ones, so their prefactors are only typical ones. On 919 calculated states, most of them outside that fit, it misses the free energy's thermal part by 12% on average (about 13-fold in a rate at 280 °C), and by far more with bulky ligands, so it's shifted to match a like calculated state where there is one. Every site is taken to cover 0.2 nm², to match the calculated one, to ignore its neighbours and to trap each molecule that strikes it while it's empty. Desorption follows from that by detailed balance. “At once” marks a constant over kT/h, about 10¹³ s⁻¹, where this theory fails and no spread is given. A reaction's rate is how fast an unreacted site is converted for good, if that were its only reaction. A product can fall back until its by-product leaves, or until a further step uses it up, which is assumed to take a second. Only the time that a site spends unreacted is counted, so a rate can exceed that step's. The rate includes the wait for a molecule, so it can't exceed the collisions, and methods that all reach that limit may still differ on the barrier. Tunnelling, other conformers and a weakly bound molecule's free gliding are left out, so the spread isn't the whole error. These are single steps on an ideal face, and not rates of growth.", "celsius": [150, 250, 350, 450], "gas_pressure_Pa": 10, "log10_collisions_with_a_site_per_second": [4.5, 4.5, 4.4, 4.4], "the_whole_molecule": {"vibrations": "calculated", "entropy_of_adsorption_J_per_mol_K_at_250_C_and_1_bar": -167, "desorption": {"log10_prefactor_per_second_at_250_C": 17.0, "arrhenius_activation_energy_eV_at_250_C": {"r²SCAN+rVV10": 0.73, "rev-vdW-DF2": 0.68, "optB88-vdW": 0.85, "HSE06-D3(BJ)": 0.73, "ωB97M-V": 0.74}, "log10_rate_constant_per_second": {"r²SCAN+rVV10": [8.3, 10.0, 11.1, 11.9], "rev-vdW-DF2": [8.9, 10.5, 11.5, 12.2], "optB88-vdW": [6.9, 8.8, 10.1, 11.1], "HSE06-D3(BJ)": [8.2, 9.9, 11.0, 11.8], "ωB97M-V": [8.1, 9.9, 11.0, 11.8], "spread": [2.0, 1.7, 1.4, 1.1]}}, "log10_share_of_sites_taken_if_it_did_not_react": {"r²SCAN+rVV10": [-3.8, -5.5, -6.6, -7.5], "rev-vdW-DF2": [-4.4, -6.0, -7.1, -7.8], "optB88-vdW": [-2.4, -4.4, -5.7, -6.7], "HSE06-D3(BJ)": [-3.7, -5.4, -6.6, -7.4], "ωB97M-V": [-3.6, -5.4, -6.6, -7.4], "spread": [2.0, 1.6, 1.4, 1.1]}}, "reactions": [{"equation": "OH* + iPrOH → OiPr* + H₂O", "vibrations": "calculated", "over_its_transition_state_from_the_bound_molecule": {"log10_prefactor_per_second_at_250_C": 11.5, "arrhenius_activation_energy_eV_at_250_C": {"r²SCAN+rVV10": 1.26, "rev-vdW-DF2": 1.25, "optB88-vdW": 1.27, "HSE06-D3(BJ)": 1.35, "ωB97M-V": 1.32}, "log10_rate_constant_per_second": {"r²SCAN+rVV10": [-3.5, -0.6, 1.3, 2.8], "rev-vdW-DF2": [-3.4, -0.5, 1.4, 2.8], "optB88-vdW": [-3.7, -0.8, 1.2, 2.6], "HSE06-D3(BJ)": [-4.5, -1.5, 0.6, 2.1], "ωB97M-V": [-4.2, -1.2, 0.8, 2.3], "spread": [1.1, 1.0, 0.8, 0.7]}}, "log10_reverse_rate_constant_per_second": {"r²SCAN+rVV10": [-1.1, 1.1, 2.6, 3.7], "rev-vdW-DF2": [-1.0, 1.2, 2.7, 3.7], "optB88-vdW": [-1.4, 0.8, 2.4, 3.5], "HSE06-D3(BJ)": [-2.2, 0.2, 1.9, 3.1], "ωB97M-V": [-2.2, 0.2, 1.9, 3.0], "spread": [1.2, 1.0, 0.8, 0.7]}, "desorption_of_its_by_product": {"log10_rate_constant_per_second": {"r²SCAN+rVV10": [12.6, "at once", "at once", "at once"], "rev-vdW-DF2": ["at once", "at once", "at once", "at once"], "optB88-vdW": [12.6, 13.0, "at once", "at once"], "HSE06-D3(BJ)": ["at once", "at once", "at once", "at once"], "ωB97M-V": [12.9, "at once", "at once", "at once"]}}, "log10_chance_that_a_colliding_molecule_reacts_before_it_leaves": {"r²SCAN+rVV10": [-11.7, -10.6, -9.7, -9.1], "rev-vdW-DF2": [-12.3, -11.0, -10.1, -9.4], "optB88-vdW": [-10.6, -9.6, -8.9, -8.4], "HSE06-D3(BJ)": [-12.7, -11.4, -10.4, -9.7], "ωB97M-V": [-12.4, -11.1, -10.2, -9.5], "spread": [2.1, 1.8, 1.5, 1.3]}, "log10_rate_per_site_per_second_if_it_were_the_only_reaction": {"r²SCAN+rVV10": [-7.2, -6.1, -5.3, -4.7], "rev-vdW-DF2": [-7.8, -6.5, -5.7, -5.0], "optB88-vdW": [-6.1, -5.1, -4.5, -4.0], "HSE06-D3(BJ)": [-8.2, -6.9, -6.0, -5.3], "ωB97M-V": [-7.9, -6.6, -5.7, -5.1], "spread": [2.1, 1.8, 1.5, 1.3]}}, {"equation": "iPrOH → OiPr* + H*, by O–H scission, opening one of the face's Si–O bonds", "note": "By r²SCAN+rVV10 at 150 °C its product mostly falls back, so its rate rests on the assumed further step, and would be higher if that is quicker.", "vibrations": "calculated and estimated", "over_its_transition_state_from_the_bound_molecule": {"log10_prefactor_per_second_at_250_C": 11.5, "log10_rate_constant_per_second": {"r²SCAN+rVV10": [-5.1, -1.9, 0.2, 1.8], "rev-vdW-DF2": [-4.5, -1.5, 0.6, 2.1], "optB88-vdW": [-5.1, -2.0, 0.2, 1.8], "HSE06-D3(BJ)": [-5.7, -2.4, -0.2, 1.4], "ωB97M-V": [-5.9, -2.6, -0.3, 1.3], "spread": [1.4, 1.1, 0.9, 0.8]}}, "log10_rate_per_site_per_second_if_it_were_the_only_reaction": {"r²SCAN+rVV10": [-12.9, -13.2, -13.4, -13.5], "rev-vdW-DF2": [-13.5, -13.7, -13.8, -13.8], "optB88-vdW": [-11.5, -12.0, -12.4, -12.7], "HSE06-D3(BJ)": [-13.0, -13.3, -13.4, -13.6], "ωB97M-V": [-12.7, -13.0, -13.3, -13.4], "spread": [2.0, 1.7, 1.4, 1.1]}}]}, "run_times": ["placing of the adsorbate's starts, by geometry alone: 3 s on 4 vCPUs (Intel Xeon).", "relaxations with a learned potential, and not DFT, 2 runs (121 atoms): 2 to 23 s each on one shared H100.", "anneals by molecular dynamics, and relaxations with a learned potential, and not DFT, 3 runs (118 to 121 atoms): 34 to 93 s each on one shared H100.", "search for poses with the learned potential PET-MAD-S 1.6.0 and D3 (121 atoms): 986 s on 16 vCPUs (Intel Xeon).", "r²SCAN+rVV10 relaxation, with the learned potential PET-MAD choosing the steps, 12 runs (109 to 121 atoms): 37 to 117 s each on 16 vCPUs (AMD EPYC, Intel Xeon).", "r²SCAN+rVV10 single point, with a search for lower electronic states, 16 runs (109 to 121 atoms): 43 to 216 s each on 16 vCPUs (AMD EPYC, Intel Xeon).", "r²SCAN+rVV10 relaxation of a molecule in the DFT code, with the learned potential PET-MAD choosing the steps, 2 runs (3 to 12 atoms): 23 to 32 s each on 8 vCPUs (AMD EPYC, Intel Xeon).", "r²SCAN+rVV10 single point of a molecule in the DFT code, with a search for lower electronic states, 2 runs (3 to 12 atoms): 27 to 29 s each on 8 vCPUs (AMD EPYC, Intel Xeon).", "search for the step's paths with the learned potential PET-MAD and D3(BJ), 2 runs (121 atoms): 2,586 to 4,251 s each on 32 vCPUs (Intel Xeon).", "first guesses at the step's saddles with the learned potential PET-MAD and D3(BJ), 2 runs (121 atoms): 346 to 398 s each on 16 vCPUs (AMD EPYC, Intel Xeon).", "searches for saddles and their ends with a learned potential, and not DFT, 6 runs (121 atoms): 34 to 176 s each on one shared H100.", "turning groups about their bonds, with no energies, 2 runs: 2 s each on 4 vCPUs (AMD EPYC).", "checks of the proposed structures with the learned potential PET-MAD and D3(BJ), 2 runs (121 atoms): 359 to 375 s each on 8 vCPUs (AMD EPYC).", "r²SCAN+rVV10 search for saddles and their ends in the DFT code, with the learned potential PET-MAD choosing the steps, 2 runs (121 atoms): 688 to 776 s each on 32 vCPUs (AMD EPYC).", "rev-vdW-DF2 single point of a molecule in the DFT code, with a search for lower electronic states, 2 runs (3 to 12 atoms): 20 to 24 s each on 8 vCPUs (AMD EPYC, Intel Xeon).", "optB88-vdW single point of a molecule in the DFT code, with a search for lower electronic states, 2 runs (3 to 12 atoms): 20 to 26 s each on 8 vCPUs (AMD EPYC, Intel Xeon).", "HSE06-D3(BJ) single point of a molecule in the DFT code, with a search for lower electronic states, 2 runs (3 to 12 atoms): 27 to 29 s each on 8 vCPUs (AMD EPYC, Intel Xeon).", "ωB97M-V single point of a molecule in the DFT code, with a search for lower electronic states, 2 runs (3 to 12 atoms): 65 to 76 s each on 8 vCPUs (AMD EPYC, Intel Xeon).", "rev-vdW-DF2 single point, with a search for lower electronic states, 2 runs (109 to 121 atoms): 36 to 39 s each on 16 vCPUs (AMD EPYC).", "optB88-vdW single point, with a search for lower electronic states, 2 runs (109 to 121 atoms): 33 to 70 s each on 16 vCPUs (AMD EPYC, Intel Xeon).", "HSE06-D3(BJ) single point, with a search for lower electronic states (109 atoms): 15 s on one H200.", "ωB97M-V single point, with a search for lower electronic states (109 atoms): 31 s on one H200.", "rev-vdW-DF2 single points on 5 structures in the DFT code, with a search for lower electronic states (121 atoms): 228 s on 16 vCPUs (AMD EPYC).", "optB88-vdW single points on 5 structures in the DFT code, with a search for lower electronic states (121 atoms): 715 s on 16 vCPUs (Intel Xeon).", "HSE06-D3(BJ) single points on 5 structures in the DFT code, with a search for lower electronic states (121 atoms): 69 s on one H100.", "ωB97M-V single points on 5 structures in the DFT code, with a search for lower electronic states (121 atoms): 135 s on one H100.", "rev-vdW-DF2 single points on 3 structures in the DFT code, with a search for lower electronic states (121 atoms): 399 s on 16 vCPUs (Intel Xeon).", "optB88-vdW single points on 3 structures in the DFT code, with a search for lower electronic states (121 atoms): 262 s on 16 vCPUs (AMD EPYC).", "HSE06-D3(BJ) single points on 3 structures in the DFT code, with a search for lower electronic states (121 atoms): 42 s on one H100.", "ωB97M-V single points on 3 structures in the DFT code, with a search for lower electronic states (121 atoms): 81 s on one H100.", "r²SCAN+rVV10 force constants by finite differences in the DFT code, 10 runs (109 to 121 atoms): 58 to 1,853 s each on 16 vCPUs (AMD EPYC, Intel Xeon).", "r²SCAN+rVV10 force constants by finite differences in the DFT code, 2 runs (3 to 12 atoms): 162 to 275 s each on 8 vCPUs (AMD EPYC, Intel Xeon).", "HSE06-D3(BJ) single point, with a search for lower electronic states (121 atoms): 16 s on one H100.", "ωB97M-V single point, with a search for lower electronic states (121 atoms): 487 s on 16 vCPUs (AMD EPYC)."]}